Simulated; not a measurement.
{"formula": "K4BeAs2", "space_group": "R-3m", "property": "Seebeck coefficient against doping and temperature", "of": {"carriers": "electrons"}, "method": {"name": "Boltzmann equation at a constant relaxation time, on HSE06's bands with spin–orbit coupling, as our own script fitted them to its levels and r²SCAN's", "program": "The DFT code and BoltzTraP2 26.3.1", "known_error": "In our only tests with gaps over 1 eV in r²SCAN, on three oxides and TiCoSb, whose gaps reach 2.2 eV, it fell short of all 14 measured coefficients, typically by a third. Our checks add no k-points between the lines that a note describes, so a value can occasionally be off by several times what they show, above all where many bands cross near an edge, as in a supercell."}, "notes": ["Each mass is that of one parabolic band with as many electrons and the same conductivity or Seebeck coefficient.", "The values without an axis are for grains of all orientations side by side.", "While one sign of carrier conducts, the coefficient depends on how the relaxation time changes with energy, and not on its length. The second set of values has scattering in proportion to the density of states, which in doped crystals missed measurements by more, nearly always falling short, and sometimes had the wrong sign.", "The highest power factor is sought among the dopings of 10¹⁷ to 10²¹ per cm³ that give the coefficient the carriers' own sign, and leave the Fermi level within 0.5 eV of the gap.", "Doping only moves the Fermi level in the static crystal's bands, which is crude at 10²¹ per cm³. Phonon drag and polarons are left out, and whether the crystal can be so doped or so heated isn't calculated.", "The remaining notes are on the crystal's structure and ground state.", "The gap in r²SCAN+rVV10 is typically 20 to 30% too narrow, by our tests."], "caution": "Some of these results are doubtful; see the notes after them.", "values": {"net_doping_per_cm3": [1e+18, 1e+19, 1e+20, 1e+21], "seebeck_coefficient_microvolt_per_K": {"300 K": [-331, -150, -41, null], "600 K": [-421, -230, -79, null], "900 K": [-475, -280, -112, null]}, "seebeck_coefficient_with_scattering_by_density_of_states_microvolt_per_K": {"300 K": [-286, -113, -22, null], "600 K": [-373, -184, -46, null], "900 K": [-424, -230, -70, null]}, "seebeck_coefficient_by_axis_microvolt_per_K": {"a": {"300 K": [-331, -150, -40, null], "600 K": [-421, -229, -78, null], "900 K": [-475, -280, -112, null]}, "c": {"300 K": [-331, -150, -41, null], "600 K": [-422, -230, -79, null], "900 K": [-476, -281, -113, null]}}, "conductivity_over_relaxation_time_1e18_per_ohm_m_s": {"300 K": [0.098, 0.96, 8.7, null], "600 K": [0.094, 0.93, 8.5, null], "900 K": [0.091, 0.9, 8.3, null]}, "conductivity_over_relaxation_time_by_axis_1e18_per_ohm_m_s": {"a": {"300 K": [0.1, 1.0, 9.0, null], "600 K": [0.097, 0.96, 8.8, null], "900 K": [0.094, 0.93, 8.6, null]}, "c": {"300 K": [0.091, 0.9, 8.1, null], "600 K": [0.088, 0.87, 8.0, null], "900 K": [0.085, 0.84, 7.8, null]}}, "undoped_seebeck_coefficient_microvolt_per_K": {"900 K": -786}, "undoped_seebeck_coefficient_with_scattering_by_density_of_states_microvolt_per_K": {"900 K": -820}, "undoped_seebeck_coefficient_by_axis_microvolt_per_K": {"a": {"900 K": -755}, "c": {"900 K": -859}}, "undoped_conductivity_over_relaxation_time_1e18_per_ohm_m_s": {"900 K": 0.00093}, "undoped_conductivity_over_relaxation_time_by_axis_1e18_per_ohm_m_s": {"a": {"900 K": 0.00098}, "c": {"900 K": 0.00084}}, "undoped_carriers_of_each_sign_per_cm3": {"900 K": 9900000000000000.0}, "fermi_level_above_the_conduction_band_bottom_eV": {"300 K": [-0.03, 0.05, 0.26, null], "600 K": [-0.12, 0.01, 0.25, null], "900 K": [-0.23, -0.04, 0.23, null]}, "conductivity_mass_in_electron_masses": {"300 K": [0.29, 0.29, 0.32, null], "600 K": [0.3, 0.3, 0.33, null], "900 K": [0.31, 0.31, 0.34, null]}, "seebeck_mass_in_electron_masses": {"300 K": [0.28, 0.28, 0.29, null], "600 K": [0.29, 0.29, 0.29, null], "900 K": [0.29, 0.29, 0.3, null]}, "highest_power_factor_over_relaxation_time_1e10_W_per_m_K2_s": {"300 K": 2.2, "600 K": 6.0, "900 K": 11}, "doping_at_that_power_factor_per_cm3": {"300 K": 1e+19, "600 K": 4e+19, "900 K": 7e+19}, "seebeck_coefficient_at_that_power_factor_microvolt_per_K": {"300 K": -132, "600 K": -134, "900 K": -136}, "gap_of_these_bands_eV": 1.55}, "structure": {"cell": {"a": 5.631, "c": 25.733}, "sites": [["K", "6c", 0, 0, 0.2085], ["K", "6c", 0, 0, 0.3756], ["Be", "3a", 0, 0, 0], ["As", "6c", 0, 0, 0.0803]], "relaxed_in": "r²SCAN+rVV10", "starting_structure": "a measured one from the Crystallography Open Database"}, "ground_state": {"method": "r²SCAN+rVV10", "program": "dft", "energy_above_hull_meV_per_atom": 0, "magnetic_order": "none"}, "notes_on_the_results": {"notes": ["The bands are r²SCAN's, corrected by a fit to HSE06's own levels at 48 k-points. Near the edges the fit misses a point that is left out of it by about 1 meV, on average.", "The bands have a gap of 1.55 eV, against a gap of 1.34 eV in r²SCAN with spin–orbit coupling.", "Within 0.3 eV of their bottom, the conduction bands have minima at Γ (one valley).", "The sums count the calculated bands' states within 1.2 eV of the band edges, with BoltzTraP2's limit on the Fermi function's argument (fd._FD_XMAX) set to 60. For the second set, our script finds the mean squared velocity at each energy in bins of 0.005 meV, on up to eight randomly shifted k-meshes.", "BoltzTraP2 interpolated the bands from 271 k-points that symmetry leaves distinct, and misses further points near the edges by about 1 meV. The crystal's lattice planes lie up to 8.6 Å apart, so each k-point near a band edge was put on a line of 16 across the zone, at right angles to those planes. As a check, the sums were repeated with lines of half as many, and with a Fourier series that is smoother from one line to the next, each time with other random shifts. That changes the given tables of Seebeck coefficients and conductivities by 1% or less, with a coefficient's size taken as at least 86 μV/K and at most 500.", "The undoped values hang on the gap, and the coefficient above all on the assumption that electrons and holes have the same relaxation time. At 900 K they hold only for a perfect crystal, since a real one's defects can outnumber so few carriers. At 300 and 600 K so few carriers cross the gap that they aren't given.", "A null Seebeck coefficient at one doping is where the Fermi level would lie over 0.5 eV beyond the gap, which wasn't calculated."]}, "run_times": {"this_property": ["r²SCAN single point, 2 runs (7 atoms): 5 s (49 k-points) and 6 s (196 k-points) on 4 vCPUs (AMD EPYC).", "r²SCAN single point with band energies, 2 runs (7 atoms, 49 k-points): 6 s (bands at 20 k-points) and 8 s (bands at 36 k-points) on 4 vCPUs (AMD EPYC).", "r²SCAN+SOC single point with band energies, 3 runs (7 atoms, 49 k-points): from 11 s (bands at 28 k-points) to 25 s (bands at 73 k-points) on 16 vCPUs (Intel Xeon), summing to 51 s.", "r²SCAN+SOC single point with band energies, 2 runs (7 atoms, 49 k-points): 11 s (bands at 4 k-points) and 18 s (bands at 5 k-points) on 4 vCPUs (Intel Xeon).", "Gaussian-process model of a hybrid's correction to the bands, 3 runs: 1 s each on 4 vCPUs (AMD EPYC), summing to 3 s.", "HSE06+SOC single point with band energies, 2 runs (7 atoms, 25 k-points, light settings): 3.0 min (bands at 19 k-points) and 3.5 min (bands at 24 k-points) on 16 vCPUs (Intel Xeon).", "r²SCAN+SOC single point with band energies (7 atoms, 49 k-points, bands at 178 k-points): 75 s on 16 vCPUs (Intel Xeon).", "BoltzTraP2, band interpolation and Boltzmann transport, 3 runs (7 atoms, 5 bands): from 8 s (179 irreducible k-points) to 11 s (271 irreducible k-points) on 4 vCPUs (AMD EPYC), summing to 28 s.", "BoltzTraP2, band interpolation and search for valleys (7 atoms, 5 bands, 99 irreducible k-points): 3 s on 4 vCPUs (AMD EPYC).", "Together these used 2.4 vCPU-hours."]}}